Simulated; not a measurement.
{"series": "Responses to fields and strains: ZrO2 with n Ga on cation sites and n Ta on cation sites, in a cell of 32 formula units, stress-free", "what_changes": "the number n", "about": "These values are gathered from the members' own records, and the series may have further members that aren't given here. A pair of members is compared in the methods that have both. The methods disagree on it if two put it in opposite orders, each by more than any stated margin, and it's otherwise too close to tell if one is within that margin. Signs are counted likewise. A percentage is null where the mean size is within the margin. Agreement between methods doesn't show that they're right.", "quantities": [{"quantity": "the polar phase's mean static permittivity", "methods_and_checks": ["DFT, for one domain at 0 K, from structures that the learned potential PET-MAD proposed. Each functional has its own relaxations. Against measurements, the static permittivity of stress-free cells in r²SCAN+rVV10 had errors of −31 to +145% (8 values) in HfO2 and its alloys and −11 to +27% (6 values) in ZrO2 and its alloys."], "members": [{"member": "n = 0 (Zr32O64)", "r²SCAN+rVV10": 25.0, "r²SCAN": 25.8, "PBEsol": 26.4, "LDA": 24.5, "HSE06": 24.8}, {"member": "n = 1 (Zr30GaTaO64)", "r²SCAN+rVV10": 25.6, "r²SCAN": 26.5, "PBEsol": 26.9, "LDA": 25.1, "HSE06": 25.5}, {"member": "n = 2 (Zr28Ga2Ta2O64)", "r²SCAN+rVV10": 26.0, "r²SCAN": 27.3, "PBEsol": 27.3, "LDA": 25.4, "HSE06": 26.4}, {"member": "n = 4 (Zr24Ga4Ta4O64)", "note": "Its own record lists a doubt. The polar phase's ions don't respond linearly to fields of ±1 MV/cm in r²SCAN+rVV10, so its linear values may hold only for much smaller ones. The polar phase's ions don't respond linearly to strains of ±0.5% in r²SCAN+rVV10, so its linear values may hold only for much smaller ones.", "r²SCAN+rVV10": 33.2, "PBEsol": 30.2, "LDA": 27.0}], "agreement": {"margin": 0.3, "all methods": {"on_each_member's_sign": {"agree": 4, "disagree": 0}, "on_each_pair's_order": {"agree": 5, "disagree": 0, "too_close_to_tell": 1}}, "PBEsol against r²SCAN+rVV10": {"on_each_member's_sign": {"agree": 4, "disagree": 0}, "on_each_pair's_order": {"agree": 6, "disagree": 0}, "mean_difference": 0.25, "mean_absolute_difference_as_percent_of_the_mean_size": 6.4, "mean_absolute_difference_in_changes_between_members_as_percent_of_their_mean_size": 52.8}, "LDA against r²SCAN+rVV10": {"on_each_member's_sign": {"agree": 4, "disagree": 0}, "on_each_pair's_order": {"agree": 5, "disagree": 0, "too_close_to_tell": 1}, "mean_difference": -1.95, "mean_absolute_difference_as_percent_of_the_mean_size": 7.1, "mean_absolute_difference_in_changes_between_members_as_percent_of_their_mean_size": 68.8}, "r²SCAN against r²SCAN+rVV10": {"on_each_member's_sign": {"agree": 3, "disagree": 0}, "on_each_pair's_order": {"agree": 3, "disagree": 0}, "mean_difference": 1.0, "mean_absolute_difference_as_percent_of_the_mean_size": 3.9, "mean_absolute_difference_in_changes_between_members_as_percent_of_their_mean_size": 50.0}, "HSE06 against r²SCAN+rVV10": {"on_each_member's_sign": {"agree": 3, "disagree": 0}, "on_each_pair's_order": {"agree": 3, "disagree": 0}, "mean_difference": 0.0333, "mean_absolute_difference_as_percent_of_the_mean_size": 0.9, "mean_absolute_difference_in_changes_between_members_as_percent_of_their_mean_size": 60.0}}}, {"quantity": "the polar phase's e33, in C/m²", "methods_and_checks": ["DFT, for one domain at 0 K, from structures that the learned potential PET-MAD proposed. Each functional has its own relaxations. Signs are for an axis along the polarisation, as counted from the fluorite structure. This quantity wasn't checked against measurements in HfO2 or ZrO2."], "members": [{"member": "n = 0 (Zr32O64)", "r²SCAN+rVV10": -1.66, "r²SCAN": -1.48, "PBEsol": -1.56, "LDA": -1.78, "HSE06": -1.41}, {"member": "n = 1 (Zr30GaTaO64)", "r²SCAN+rVV10": -1.79, "r²SCAN": -1.64, "PBEsol": -1.67, "LDA": -1.87, "HSE06": -1.55}, {"member": "n = 2 (Zr28Ga2Ta2O64)", "r²SCAN+rVV10": -1.88, "r²SCAN": -1.81, "PBEsol": -1.74, "LDA": -1.91, "HSE06": -1.78}, {"member": "n = 4 (Zr24Ga4Ta4O64)", "note": "Its own record lists a doubt. The polar phase's ions don't respond linearly to fields of ±1 MV/cm in r²SCAN+rVV10, so its linear values may hold only for much smaller ones. The polar phase's ions don't respond linearly to strains of ±0.5% in r²SCAN+rVV10, so its linear values may hold only for much smaller ones.", "r²SCAN+rVV10": -3.92, "PBEsol": -2.3, "LDA": -2.13}], "agreement": {"margin": 0.015, "all methods": {"on_each_member's_sign": {"agree": 4, "disagree": 0}, "on_each_pair's_order": {"agree": 6, "disagree": 0}}, "PBEsol against r²SCAN+rVV10": {"on_each_member's_sign": {"agree": 4, "disagree": 0}, "on_each_pair's_order": {"agree": 6, "disagree": 0}, "mean_difference": 0.495, "mean_absolute_difference_as_percent_of_the_mean_size": 21.4, "mean_absolute_difference_in_changes_between_members_as_percent_of_their_mean_size": 66.7}, "LDA against r²SCAN+rVV10": {"on_each_member's_sign": {"agree": 4, "disagree": 0}, "on_each_pair's_order": {"agree": 6, "disagree": 0}, "mean_difference": 0.39, "mean_absolute_difference_as_percent_of_the_mean_size": 21.8, "mean_absolute_difference_in_changes_between_members_as_percent_of_their_mean_size": 84.1}, "r²SCAN against r²SCAN+rVV10": {"on_each_member's_sign": {"agree": 3, "disagree": 0}, "on_each_pair's_order": {"agree": 3, "disagree": 0}, "mean_difference": 0.133, "mean_absolute_difference_as_percent_of_the_mean_size": 7.5, "mean_absolute_difference_in_changes_between_members_as_percent_of_their_mean_size": 50.0}, "HSE06 against r²SCAN+rVV10": {"on_each_member's_sign": {"agree": 3, "disagree": 0}, "on_each_pair's_order": {"agree": 3, "disagree": 0}, "mean_difference": 0.197, "mean_absolute_difference_as_percent_of_the_mean_size": 11.1, "mean_absolute_difference_in_changes_between_members_as_percent_of_their_mean_size": 68.2}}}, {"quantity": "the polar phase's d33 with its plane clamped, in pm/V", "methods_and_checks": ["DFT, for one domain at 0 K, from structures that the learned potential PET-MAD proposed. Each functional has its own relaxations. Signs are for an axis along the polarisation, as counted from the fluorite structure. This quantity wasn't checked against measurements in HfO2 or ZrO2."], "members": [{"member": "n = 0 (Zr32O64)", "r²SCAN+rVV10": -4.43, "r²SCAN": -3.9, "PBEsol": -4.29, "LDA": -4.76, "HSE06": -3.56}, {"member": "n = 1 (Zr30GaTaO64)", "r²SCAN+rVV10": -4.75, "r²SCAN": -4.31, "PBEsol": -4.58, "LDA": -5.0, "HSE06": -3.94}, {"member": "n = 2 (Zr28Ga2Ta2O64)", "r²SCAN+rVV10": -4.98, "r²SCAN": -4.86, "PBEsol": -4.76, "LDA": -5.07, "HSE06": -4.65}, {"member": "n = 4 (Zr24Ga4Ta4O64)", "note": "Its own record lists a doubt. The polar phase's ions don't respond linearly to fields of ±1 MV/cm in r²SCAN+rVV10, so its linear values may hold only for much smaller ones. The polar phase's ions don't respond linearly to strains of ±0.5% in r²SCAN+rVV10, so its linear values may hold only for much smaller ones.", "r²SCAN+rVV10": -12.55, "PBEsol": -6.6, "LDA": -5.72}], "agreement": {"margin": 0.05, "all methods": {"on_each_member's_sign": {"agree": 4, "disagree": 0}, "on_each_pair's_order": {"agree": 6, "disagree": 0}}, "PBEsol against r²SCAN+rVV10": {"on_each_member's_sign": {"agree": 4, "disagree": 0}, "on_each_pair's_order": {"agree": 6, "disagree": 0}, "mean_difference": 1.62, "mean_absolute_difference_as_percent_of_the_mean_size": 24.3, "mean_absolute_difference_in_changes_between_members_as_percent_of_their_mean_size": 71.1}, "LDA against r²SCAN+rVV10": {"on_each_member's_sign": {"agree": 4, "disagree": 0}, "on_each_pair's_order": {"agree": 6, "disagree": 0}, "mean_difference": 1.54, "mean_absolute_difference_as_percent_of_the_mean_size": 28.1, "mean_absolute_difference_in_changes_between_members_as_percent_of_their_mean_size": 88.0}, "r²SCAN against r²SCAN+rVV10": {"on_each_member's_sign": {"agree": 3, "disagree": 0}, "on_each_pair's_order": {"agree": 3, "disagree": 0}, "mean_difference": 0.363, "mean_absolute_difference_as_percent_of_the_mean_size": 7.7, "mean_absolute_difference_in_changes_between_members_as_percent_of_their_mean_size": 74.5}, "HSE06 against r²SCAN+rVV10": {"on_each_member's_sign": {"agree": 3, "disagree": 0}, "on_each_pair's_order": {"agree": 3, "disagree": 0}, "mean_difference": 0.67, "mean_absolute_difference_as_percent_of_the_mean_size": 14.2, "mean_absolute_difference_in_changes_between_members_as_percent_of_their_mean_size": 98.2}}}, {"quantity": "the tetragonal phase's mean static permittivity", "methods_and_checks": ["DFT, for one domain at 0 K, from structures that the learned potential PET-MAD proposed. Each functional has its own relaxations. Against measurements, the static permittivity of stress-free cells in r²SCAN+rVV10 had errors of −31 to +145% (8 values) in HfO2 and its alloys and −11 to +27% (6 values) in ZrO2 and its alloys."], "members": [{"member": "n = 0 (Zr32O64)", "r²SCAN+rVV10": 48.7, "r²SCAN": 56.8, "PBEsol": 51.5, "LDA": 40.2, "HSE06": 52.3}, {"member": "n = 1 (Zr30GaTaO64)", "note": "Its own record lists a doubt. The tetragonal phase's ions don't respond linearly to fields of ±1 MV/cm in r²SCAN+rVV10, so its linear values may hold only for much smaller ones.", "r²SCAN+rVV10": 53.0, "r²SCAN": 70.6, "PBEsol": 56.8, "LDA": 45.6, "HSE06": 65.0}, {"member": "n = 2 (Zr28Ga2Ta2O64)", "note": "In r²SCAN and HSE06 the tetragonal cell has distorted with the cell's own period, and only 71 to 75% of the Hf and Zr that could have eight bonds keep them. That can halve its permittivity. The other methods are in a less distorted form. In r²SCAN+rVV10 the tetragonal cell would deform if it were wholly free, so its permittivity is only that of a held cell. The other methods weren't tested for that.", "PBEsol": 55.1, "LDA": 45.5, "HSE06": 52.6}, {"member": "n = 4 (Zr24Ga4Ta4O64)", "note": "In every method the tetragonal cell has distorted with the cell's own period, and only 46 to 79% of the Hf and Zr that could have eight bonds keep them. That can halve its permittivity.", "r²SCAN+rVV10": 38.6, "r²SCAN": 55.2, "PBEsol": 40.3, "LDA": 36.8, "HSE06": 44.1}]}, {"quantity": "the monoclinic phase's mean static permittivity", "methods_and_checks": ["DFT, for one domain at 0 K, from structures that the learned potential PET-MAD proposed. Each functional has its own relaxations. Against measurements, the static permittivity of stress-free cells in r²SCAN+rVV10 had errors of −31 to +145% (8 values) in HfO2 and its alloys and −11 to +27% (6 values) in ZrO2 and its alloys."], "members": [{"member": "n = 0 (Zr32O64)", "r²SCAN+rVV10": 19.8, "r²SCAN": 20.1, "PBEsol": 20.6, "LDA": 19.5, "HSE06": 19.2}, {"member": "n = 1 (Zr30GaTaO64)", "r²SCAN+rVV10": 20.1, "r²SCAN": 20.4, "PBEsol": 20.9, "LDA": 19.8, "HSE06": 19.6}, {"member": "n = 2 (Zr28Ga2Ta2O64)", "r²SCAN+rVV10": 20.2, "r²SCAN": 20.5, "PBEsol": 21.1, "LDA": 20.1, "HSE06": 19.8}, {"member": "n = 4 (Zr24Ga4Ta4O64)", "r²SCAN+rVV10": 20.7, "r²SCAN": 21.2, "PBEsol": 21.7, "LDA": 20.5, "HSE06": 20.3}], "agreement": {"margin": 0.2, "all methods": {"on_each_member's_sign": {"agree": 4, "disagree": 0}, "on_each_pair's_order": {"agree": 5, "disagree": 0, "too_close_to_tell": 1}}, "r²SCAN against r²SCAN+rVV10": {"on_each_member's_sign": {"agree": 4, "disagree": 0}, "on_each_pair's_order": {"agree": 5, "disagree": 0, "too_close_to_tell": 1}, "mean_difference": 0.35, "mean_absolute_difference_as_percent_of_the_mean_size": 1.7, "mean_absolute_difference_in_changes_between_members_as_percent_of_their_mean_size": 21.4}, "PBEsol against r²SCAN+rVV10": {"on_each_member's_sign": {"agree": 4, "disagree": 0}, "on_each_pair's_order": {"agree": 5, "disagree": 0, "too_close_to_tell": 1}, "mean_difference": 0.875, "mean_absolute_difference_as_percent_of_the_mean_size": 4.3, "mean_absolute_difference_in_changes_between_members_as_percent_of_their_mean_size": 25.0}, "LDA against r²SCAN+rVV10": {"on_each_member's_sign": {"agree": 4, "disagree": 0}, "on_each_pair's_order": {"agree": 5, "disagree": 0, "too_close_to_tell": 1}, "mean_difference": -0.225, "mean_absolute_difference_as_percent_of_the_mean_size": 1.1, "mean_absolute_difference_in_changes_between_members_as_percent_of_their_mean_size": 25.0}, "HSE06 against r²SCAN+rVV10": {"on_each_member's_sign": {"agree": 4, "disagree": 0}, "on_each_pair's_order": {"agree": 5, "disagree": 0, "too_close_to_tell": 1}, "mean_difference": -0.475, "mean_absolute_difference_as_percent_of_the_mean_size": 2.4, "mean_absolute_difference_in_changes_between_members_as_percent_of_their_mean_size": 25.0}}}]}